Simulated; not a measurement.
{"material": "amorphous SiO₂/largely crystalline HfO₂ with an oxide layer of 50% Sn and 50% Zr", "family": "dipole layers between amorphous silica and largely crystalline hafnia", "design": {"dopant": "Zr", "codopant": "Sn", "share": 50}, "added_cations_1e14_per_cm2": {"Sn": 3.63, "Zr": 3.63}, "method": "Learned potentials made this structure. NEP89 quenched the two films, and PET-MAD relaxed them, and then, with every mass set to 25 u, melted the middle of the stack at 5000 K, held it at 3200 K for 4.5 ps, cooled it to 1400 K in 9 ps and then to 100 K, and relaxed it. r²SCAN at 500 eV (PAW, Γ point, dipole correction) then relaxed it for up to 12 steps, towards 0.12 eV/Å. Atoms tagged 0 stayed where the potentials put them, and those tagged 2 moved as one body. The undoped stacks' and crystalline oxides' values were calculated beforehand in the DFT code, with the same PAW files. A threshold shift is the vacuum step of a blank, which is the same stack with a layer of HfO₂, less this stack's.", "check_against_measurements": "This method missed its check: for six elements, differences between mean shifts were 0.32 V off, where 0.25 was allowed and predicting no change gives 0.44. That supports a large change's direction, and not its size. The other quantities are unchecked. No measured shift was compared for Sn. No measured shift was compared for Zr.", "limits": "There is no silicon channel, gate metal or fixed charge, and the layer was put at the interface by hand. The potentials have no explicit long-range electrostatics. PET-MAD's energies favour large dipoles more than r²SCAN's do, so it probably exaggerates differences between layers. The slab's free faces can set its gap. The melt's height is fixed by an assumed volume for each oxide, which the added thickness mostly repeats.", "note": "This is one small glass. Its step scatters from glass to glass by 0.6 to 1.2 V, depending on the layer, so only the mean of many is a prediction. A state's shares are as the DFT code divides it among the atoms, and another division would give other shares.", "zero_of_the_shifts": "The blank only adds HfO₂ to HfO₂, which should shift nothing, yet its vacuum step lies 0.26 ± 0.05 V from that of the stack with no layer, for an unknown cause. So the zero of these shifts is unsure by about that much, and those from the blank were mostly more negative than the measured ones. This layer's mean shift is negative from the blank and positive from the stack with no layer, so the calculation doesn't show which way it moves a threshold.", "threshold_shift_of_all_cells_V": {"mean": -0.092, "standard_error": 0.066, "cells": 121, "mean_from_the_stack_with_no_layer": 0.193}, "r2SCAN": {"vacuum_step_hafnia_less_silica_eV": -1.649, "slab_gap_eV": 3.687, "highest_filled_state_shares": {"Si": 0.0, "O": 0.95, "Hf": 0.04, "Zr": 0.0, "Sn": 0.01}, "lowest_empty_state_shares": {"Si": 0.02, "O": 0.53, "Hf": 0.11, "Zr": 0.1, "Sn": 0.24}, "threshold_shift_V": 0.176, "largest_force_left_eV_per_angstrom": 0.108, "dopants": {"Sn": {"effective_coordination_number": 5.11, "oxygen_bond_angstrom": 2.038, "share_of_its_oxygens_on_Si": 0.47, "share_of_its_oxygens_on_Hf": 0.47}, "Zr": {"effective_coordination_number": 5.41, "oxygen_bond_angstrom": 2.088, "share_of_its_oxygens_on_Si": 0.14, "share_of_its_oxygens_on_Hf": 0.81}}, "Si_O_Si_bridges": 42, "oxygens_on_one_Si": 12, "O_O_bonds": 0}, "structure_from_the_learned_potentials": {"cell_angstrom": [10.5, 10.5, 29.0], "elements": "Si Si O O O O O Si O O Si O O O Si O O O Si O O Si Si O O O O Si O O O O Si O Si O Si O Si O O O O O Si O Si Si Si O O Si Si O O O O O O Si O O O O O Si O Si Si O Si O O O O Hf O Hf Hf Hf O O O O O O Hf Hf Hf O O O Hf Hf Hf O O O O O Hf O O O O Hf Hf O O Hf O Hf O O O Hf Hf O O O Hf Hf O O Hf O Hf Hf O Hf O Hf O O O O O O O O O O O O O Zr O O O O O Zr O O Sn O Sn O O O Zr Zr Sn O Sn O O O", "tags": "000111010100000011001001000110110001111011011111100000000101101100010110222122122112112112122112112122221111222212121212121111222122111111112222111111111111111111111111", "positions_angstrom": [[7.484, 8.54, 6.348], [7.099, 0.85, 6.337], [1.597, 6.34, 6.006], [3.877, 0.436, 14.96], [5.35, 5.132, 12.126], [8.122, 1.124, 11.761], [4.735, 9.194, 9.015], [0.489, 9.143, 12.985], [6.748, 2.186, 5.47], [10.351, 10.14, 11.882], [2.865, 2.581, 6.473], [6.34, 3.605, 7.581], [8.898, 7.745, 6.395], [1.711, 3.65, 6.036], [1.023, 4.974, 6.648], [5.766, 0.5, 7.236], [3.248, 6.658, 12.327], [8.523, 3.143, 13.717], [5.43, 6.338, 6.112], [4.28, 2.982, 5.833], [5.95, 2.657, 11.349], [6.027, 9.98, 8.487], [9.657, 0.68, 8.167], [10.294, 2.636, 11.797], [5.428, 6.012, 7.727], [2.886, 7.628, 7.963], [1.308, 4.886, 8.25], [4.766, 6.458, 12.874], [1.568, 6.21, 10.393], [9.919, 5.189, 6.456], [6.413, 0.45, 9.732], [0.495, 3.758, 14.206], [6.574, 5.019, 8.364], [10.076, 2.051, 8.961], [5.82, 3.424, 6.04], [1.713, 2.845, 10.259], [5.432, 1.113, 10.833], [10.351, 1.229, 14.195], [2.16, 7.348, 11.354], [6.456, 7.503, 5.682], [3.954, 1.384, 10.243], [10.077, 4.533, 9.998], [7.07, 8.876, 7.896], [0.895, 7.786, 12.225], [5.434, 4.175, 10.885], [6.567, 4.791, 9.93], [10.068, 2.667, 13.412], [2.87, 9.68, 14.912], [8.886, 10.31, 11.165], [3.097, 2.569, 8.073], [2.08, 8.963, 5.877], [1.762, 10.338, 6.707], [2.645, 7.499, 6.358], [8.332, 1.097, 7.357], [2.472, 10.2, 8.151], [7.482, 9.965, 5.536], [10.321, 6.966, 8.406], [2.668, 8.576, 10.393], [4.007, 6.961, 5.669], [0.495, 5.727, 9.338], [1.905, 9.691, 13.602], [2.395, 1.121, 5.952], [9.227, 10.27, 9.51], [4.062, 3.976, 10.079], [0.201, 0.15, 7.036], [9.241, 6.435, 7.285], [7.943, 5.784, 7.976], [0.101, 2.98, 10.238], [3.154, 8.936, 8.885], [7.946, 9.076, 11.713], [3.163, 2.689, 9.653], [5.884, 4.93, 5.384], [5.678, 4.302, 21.599], [5.68, 7.803, 21.593], [8.206, 0.809, 21.794], [7.978, 9.532, 18.177], [8.203, 7.807, 21.79], [4.421, 0.802, 23.177], [5.365, 0.71, 19.448], [9.671, 4.305, 23.189], [2.951, 7.799, 21.784], [1.491, 6.016, 19.92], [9.487, 2.727, 19.686], [0.431, 0.815, 21.595], [8.937, 0.842, 18.175], [8.992, 4.444, 17.808], [4.423, 4.3, 23.182], [5.645, 4.328, 15.896], [0.045, 7.734, 19.493], [5.711, 2.554, 23.556], [1.16, 4.442, 17.559], [0.427, 4.302, 21.606], [9.672, 7.806, 23.178], [7.762, 6.039, 18.212], [0.12, 4.378, 19.441], [3.272, 2.548, 23.611], [6.769, 9.552, 19.912], [3.803, 8.36, 15.081], [0.463, 9.557, 23.54], [1.78, 9.828, 16.157], [1.84, 9.553, 22.072], [0.429, 7.801, 21.595], [2.955, 0.805, 21.786], [3.273, 9.55, 23.598], [9.77, 2.444, 16.534], [7.963, 2.64, 18.084], [5.117, 4.304, 19.614], [3.333, 4.296, 18.685], [8.522, 6.06, 23.61], [9.675, 0.806, 23.18], [5.682, 0.812, 21.597], [1.836, 2.552, 22.085], [4.298, 5.758, 16.756], [5.711, 9.553, 23.544], [6.785, 2.431, 19.808], [7.088, 6.055, 22.082], [2.827, 2.445, 18.191], [8.203, 4.306, 21.802], [1.343, 7.764, 17.982], [3.273, 6.055, 23.608], [2.567, 9.55, 18.195], [7.09, 9.557, 22.081], [4.151, 9.602, 19.782], [6.417, 7.953, 17.78], [5.352, 1.304, 15.951], [6.421, 0.484, 17.665], [4.42, 7.8, 23.172], [1.835, 6.05, 22.084], [8.524, 9.556, 23.608], [5.267, 7.925, 19.512], [0.462, 6.057, 23.556], [7.087, 2.556, 22.087], [6.738, 6.181, 19.936], [6.342, 4.396, 18.066], [1.517, 2.586, 19.878], [9.933, 8.712, 14.142], [4.215, 6.222, 19.716], [7.042, 5.995, 16.203], [5.552, 2.893, 14.33], [1.201, 0.946, 17.897], [8.524, 2.555, 23.616], [5.711, 6.054, 23.549], [0.463, 2.552, 23.559], [2.952, 4.301, 21.8], [6.758, 0.426, 14.456], [2.797, 6.179, 18.16], [6.93, 2.718, 16.358], [3.866, 0.668, 17.796], [9.464, 9.455, 19.605], [5.467, 0.346, 12.233], [9.431, 6.044, 19.66], [10.486, 0.92, 19.561], [8.953, 7.678, 17.735], [3.862, 8.009, 17.872], [5.318, 7.368, 15.962], [6.894, 8.252, 14.852], [6.555, 9.334, 13.113], [4.238, 2.369, 19.685], [8.946, 9.716, 16.302], [5.483, 7.833, 12.485], [10.391, 0.585, 16.064], [8.837, 7.766, 15.501], [10.312, 4.283, 16.008], [4.236, 2.932, 16.609], [6.995, 2.019, 13.212], [5.056, 5.969, 14.407], [1.481, 9.598, 19.902], [9.858, 6.11, 15.559]]}, "structure_after_r2SCAN": {"cell_angstrom": [10.5, 10.5, 29.0], "elements": "Si Si O O O O O Si O O Si O O O Si O O O Si O O Si Si O O O O Si O O O O Si O Si O Si O Si O O O O O Si O Si Si Si O O Si Si O O O O O O Si O O O O O Si O Si Si O Si O O O O Hf O Hf Hf Hf O O O O O O Hf Hf Hf O O O Hf Hf Hf O O O O O Hf O O O O Hf Hf O O Hf O Hf O O O Hf Hf O O O Hf Hf O O Hf O Hf Hf O Hf O Hf O O O O O O O O O O O O O Zr O O O O O Zr O O Sn O Sn O O O Zr Zr Sn O Sn O O O", "tags": "000111010100000011001001000110110001111011011111100000000101101100010110222122122112112112122112112122221111222212121212121111222122111111112222111111111111111111111111", "positions_angstrom": [[7.484, 8.54, 6.348], [7.099, 0.85, 6.337], [1.597, 6.34, 6.006], [3.817, 0.962, 14.675], [5.331, 5.122, 12.086], [8.123, 1.15, 11.74], [4.735, 9.194, 9.015], [0.679, 9.354, 12.892], [6.748, 2.186, 5.47], [10.469, 10.265, 11.766], [2.865, 2.581, 6.473], [6.34, 3.605, 7.581], [8.898, 7.745, 6.395], [1.711, 3.65, 6.036], [1.023, 4.974, 6.648], [5.766, 0.5, 7.236], [3.306, 6.761, 12.265], [8.625, 3.344, 13.627], [5.43, 6.338, 6.112], [4.28, 2.982, 5.833], [5.927, 2.618, 11.347], [6.027, 9.98, 8.487], [9.657, 0.68, 8.167], [10.24, 2.732, 11.679], [5.428, 6.012, 7.727], [2.886, 7.628, 7.963], [1.308, 4.886, 8.25], [4.848, 6.539, 12.712], [1.517, 6.237, 10.433], [9.919, 5.189, 6.456], [6.404, 0.469, 9.718], [0.589, 3.986, 14.025], [6.574, 5.019, 8.364], [10.076, 2.051, 8.961], [5.82, 3.424, 6.04], [1.707, 2.926, 10.236], [5.374, 1.081, 10.811], [10.516, 1.437, 13.96], [2.146, 7.394, 11.347], [6.456, 7.503, 5.682], [3.912, 1.399, 10.224], [10.032, 4.577, 9.923], [7.07, 8.876, 7.896], [0.933, 7.883, 12.277], [5.438, 4.146, 10.864], [6.586, 4.755, 9.925], [10.166, 2.878, 13.271], [3.063, 10.056, 14.648], [8.956, 10.367, 11.146], [3.097, 2.569, 8.073], [2.08, 8.963, 5.877], [1.762, 10.338, 6.707], [2.645, 7.499, 6.358], [8.332, 1.097, 7.357], [2.472, 10.2, 8.151], [7.482, 9.965, 5.536], [10.321, 6.966, 8.406], [2.624, 8.611, 10.374], [4.007, 6.961, 5.669], [0.496, 5.753, 9.327], [2.158, 9.889, 13.313], [2.395, 1.121, 5.952], [9.227, 10.273, 9.492], [4.079, 3.982, 10.044], [0.201, 0.15, 7.036], [9.241, 6.435, 7.285], [7.943, 5.784, 7.976], [0.099, 3.047, 10.149], [3.154, 8.936, 8.885], [8.096, 9.12, 11.756], [3.153, 2.712, 9.642], [5.884, 4.93, 5.384], [5.566, 4.638, 21.36], [5.568, 8.139, 21.354], [8.093, 1.145, 21.555], [7.936, 9.834, 17.972], [8.09, 8.143, 21.552], [4.309, 1.138, 22.938], [5.305, 1.07, 19.208], [9.559, 4.641, 22.95], [2.839, 8.135, 21.545], [1.426, 6.342, 19.656], [9.454, 3.066, 19.476], [0.318, 1.151, 21.356], [8.769, 1.158, 18.127], [9.031, 4.741, 17.541], [4.31, 4.636, 22.943], [5.683, 4.598, 15.709], [0.001, 8.025, 19.243], [5.599, 2.89, 23.318], [1.184, 4.582, 17.312], [0.315, 4.639, 21.367], [9.559, 8.142, 22.939], [7.755, 6.325, 18.02], [0.112, 4.669, 19.202], [3.16, 2.884, 23.372], [6.695, 9.872, 19.697], [4.241, 8.921, 14.818], [0.351, 9.893, 23.301], [1.963, 10.079, 15.886], [1.727, 9.889, 21.834], [0.317, 8.137, 21.356], [2.843, 1.142, 21.547], [3.16, 9.886, 23.359], [9.774, 2.603, 16.297], [7.958, 2.974, 17.91], [5.074, 4.68, 19.373], [3.308, 4.677, 18.451], [8.409, 6.397, 23.371], [9.562, 1.143, 22.941], [5.57, 1.149, 21.358], [1.723, 2.889, 21.846], [4.382, 6.118, 16.615], [5.598, 9.89, 23.305], [6.725, 2.736, 19.595], [6.975, 6.391, 21.843], [2.774, 2.844, 17.928], [8.091, 4.642, 21.564], [1.332, 8.118, 17.752], [3.16, 6.392, 23.369], [2.558, 9.914, 17.978], [6.978, 9.893, 21.842], [4.083, 9.958, 19.538], [6.441, 8.209, 17.585], [5.33, 1.59, 15.766], [6.32, 0.666, 17.429], [4.308, 8.136, 22.933], [1.723, 6.386, 21.846], [8.412, 9.892, 23.37], [5.218, 8.281, 19.279], [0.349, 6.393, 23.317], [6.975, 2.893, 21.848], [6.646, 6.48, 19.705], [6.377, 4.673, 17.874], [1.468, 2.91, 19.627], [10.258, 9.153, 14.218], [4.132, 6.608, 19.513], [7.116, 6.238, 16.016], [5.648, 3.173, 14.156], [1.159, 1.188, 17.643], [8.411, 2.891, 23.377], [5.599, 6.39, 23.31], [0.351, 2.888, 23.32], [2.839, 4.638, 21.561], [6.698, 0.621, 14.298], [2.802, 6.557, 17.922], [6.94, 2.953, 16.188], [3.821, 1.048, 17.552], [9.411, 9.724, 19.39], [5.287, 0.179, 12.102], [9.372, 6.326, 19.44], [10.429, 1.2, 19.321], [8.986, 7.941, 17.511], [3.863, 8.376, 17.616], [5.455, 7.637, 15.766], [7.08, 8.445, 14.679], [6.559, 9.426, 12.973], [4.187, 2.742, 19.426], [8.994, 10.025, 16.185], [5.686, 7.809, 12.263], [10.516, 0.744, 15.778], [9.01, 8.031, 15.351], [10.316, 4.469, 15.797], [4.255, 3.289, 16.405], [7.111, 2.207, 13.147], [5.102, 6.192, 14.282], [1.412, 9.954, 19.671], [9.953, 6.334, 15.334]]}, "run_times": ["melt and quench of 2 cells with the learned potential PET-MAD, 64 runs (168 atoms): 2,034 to 7,077 s each on 4 vCPUs (AMD EPYC, Intel Xeon).", "r²SCAN relaxation, 127 runs (168 atoms): 129 to 1,223 s each on 16 vCPUs (AMD EPYC, Intel Xeon).", "HSE06 single point, 4 runs (168 atoms): 592 to 696 s each on 16 vCPUs (AMD EPYC, Intel Xeon)."]}